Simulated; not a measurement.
{"formula": "TiPd12Sb3", "space_group": "P4/mmm", "property": "orbital make-up of the electronic states", "method": {"name": "r²SCAN, with Löwdin's projections of the states", "program": "our DFT code", "known_error": "In our tests on 61 crystals, our DFT code and VASP agreed within 0.05 eV on a centre and 1 point on a share nine times in ten, but another choice of orbitals often changes a share by 10 to 60% of itself, and typically moves a centre by 0.1 eV, or by 0.3 for an early metal's d and 0.7 for a metal's p."}, "notes": ["Our DFT code projects the states on free atoms' orbitals, made orthogonal by Löwdin's method, and our own script averages over energy, so counts and shares are approximate.", "A shell's centre is the mean energy of the middle 80% of its filled states, over all its element's atoms, and its marks are the means around their 10% and 90% points. Its count includes its share of the bonds, so a formally empty shell has one too.", "Energies are from the Fermi level, and states are counted down to −12 eV, or −17 for Ti 3d, Sb 5s and Sb 5p. A shell may have gaps between its marks, so its centre is a mean and needn't be a level. Weight in a distant band can pull a mark far out, and the centre too.", "Densities of states are of both spins, and are converged to about 5%, except beside narrow peaks and in dips. Those at the Fermi level are averaged over about 0.1 eV, so beside a steep edge they take in its tail.", "The rest of the states lies in shells that aren't named, such as most elements' outer s, or in no orbital, as between the atoms. Most metals' empty p shells aren't projected on, so their neighbours' counts and shares take in part of that weight.", "These states are calculated without spin–orbit coupling, which would split Sb 5p."], "values": {"filled_shells": {"Ti 3d": {"electrons_per_atom": 2.6, "centre_eV": -2.78, "lower_mark_eV": -5.1, "upper_mark_eV": -0.5}, "Pd 4d": {"electrons_per_atom": 9.3, "centre_eV": -3.2, "lower_mark_eV": -5.2, "upper_mark_eV": -1.4}, "Sb 5s": {"electrons_per_atom": 1.6, "centre_eV": -10.14, "lower_mark_eV": -11.7, "upper_mark_eV": -2.1}, "Sb 5p": {"electrons_per_atom": 3.1, "centre_eV": -4.95, "lower_mark_eV": -6.7, "upper_mark_eV": -1.1}}, "states_at_the_fermi_level_per_eV_per_atom": 0.65, "mean_states_per_eV_per_atom_in_ranges_from_the_fermi_level": {"−1.5 to 0 eV": 0.63, "−0.3 to 0 eV": 0.44, "0 to 0.3 eV": 0.7, "0 to 1.5 eV": 0.65}, "shares_at_the_fermi_level_percent": {"Pd 4d": 52, "Sb 5p": 27, "Ti 3d": 10, "Sb 5s": 2, "the rest": 9}, "states_at_the_fermi_level_per_eV_per_atom_of_its_element": {"Ti 3d": 1.01, "Pd 4d": 0.46, "Sb 5s": 0.054, "Sb 5p": 0.95}}, "structure": {"cell": {"a": 3.988, "c": 15.978}, "sites": [["Ti", "1a", 0, 0, 0], ["Pd", "1c", 0.5, 0.5, 0], ["Pd", "1d", 0.5, 0.5, 0.5], ["Pd", "2h", 0.5, 0.5, 0.2455], ["Pd", "4i", 0, 0.5, 0.1169], ["Pd", "4i", 0, 0.5, 0.3726], ["Sb", "1b", 0, 0, 0.5], ["Sb", "2g", 0, 0, 0.2464]], "relaxed_in": "r²SCAN", "starting_structure": "a calculated one from the Alexandria database"}, "ground_state": {"method": "r²SCAN", "program": "our DFT code", "energy_above_hull_meV_per_atom": 58, "magnetic_order": "none"}, "notes_on_the_results": {"notes": ["Within 1.5 eV of the Fermi level the density of states, per eV and atom and averaged over about 0.1 eV, is highest (1.12) at the lower end of that range. Within 1.5 eV of the Fermi level it is lowest (0.23) at −0.40 eV."]}, "run_times": {"this_property": ["Our DFT code, r²SCAN single point with density of states (16 atoms, 243 k-points, 1,445-point k-mesh for the density of states): 65 s on 16 vCPUs (Intel Xeon)."]}}